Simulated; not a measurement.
{"formula": "Tl2CoF6", "space_group": "C2/m", "property": "orbital make-up of the electronic states", "method": {"name": "r²SCAN+U (U = 2.3 eV on Co), with Löwdin's projections of the states", "program": "our DFT code", "known_error": "In our tests on eleven compounds of Cr to Ni, VASP's U, which acts on other orbitals than our DFT code's, gave the d states 1 to 9 points more of the valence edge, in one made the lowest empty state another band's, and moved the d states' centre up by up to 0.4 eV and the anion's p down by up to 0.6 in the five where those were compared, while another choice of orbitals often changes a share by 10 to 60% of itself."}, "notes": ["Our DFT code projects the states on free atoms' orbitals, made orthogonal by Löwdin's method, and our own script averages over energy, so counts and shares are approximate.", "A shell's centre is the mean energy of the middle 80% of its filled states, over all its element's atoms, and its marks are the means around their 10% and 90% points. Its count includes its share of the bonds, so a formally empty shell has one too.", "What a shell has below the lowest energy that is counted, as in the 2s bands of N, O and F, is left out, so its count can be short.", "Energies are from the Fermi level, and states are counted down to −12 eV, or −17 for Tl 6s. A shell may have gaps between its marks, so its centre is a mean and needn't be a level. Weight in a distant band can pull a mark far out, and the centre too.", "The U lowers the filled states of the shell that it acts on and raises the empty ones, so these figures depend on its size.", "Densities of states are of both spins, and are converged to about 5%, except beside narrow peaks and in dips. Those at the Fermi level are averaged over about 0.1 eV, so beside a steep edge they take in its tail.", "The rest of the states lies in shells that aren't named, such as most elements' outer s, or in no orbital, as between the atoms. Most metals' empty p shells aren't projected on, so their neighbours' counts and shares take in part of that weight.", "These states are calculated without spin–orbit coupling, which would split Tl 6p.", "The remaining notes are on the crystal's structure and ground state.", "r²SCAN+U can choose the wrong magnetic order, or give one to a crystal that really has none.", "With a U, an order of the d orbitals can distort a crystal far more than it really does."], "caution": "The crystal's structure or ground state is in some doubt; see the notes after the results.", "values": {"filled_shells": {"Tl 6s": {"electrons_per_atom": 1.4, "centre_eV": -3.27, "lower_mark_eV": -6.2, "upper_mark_eV": -0.2}, "Tl 6p": {"electrons_per_atom": 0.6, "centre_eV": -3.97, "lower_mark_eV": -6.0, "upper_mark_eV": -1.4}, "Co 3d": {"electrons_per_atom": 6.6, "centre_eV": -5.71, "lower_mark_eV": -7.8, "upper_mark_eV": -2.0}, "F 2p": {"electrons_per_atom": 5.6, "centre_eV": -3.75, "lower_mark_eV": -5.8, "upper_mark_eV": -2.2}}, "states_at_the_fermi_level_per_eV_per_atom": 0.25, "mean_states_per_eV_per_atom_in_ranges_from_the_fermi_level": {"−1.5 to 0 eV": 0.19, "−0.3 to 0 eV": 0.25, "0 to 0.3 eV": 0.3, "0 to 1.5 eV": 0.22}, "shares_at_the_fermi_level_percent": {"Tl 6s": 63, "F 2p": 30, "Co 3d": 3, "Tl 6p": 2, "the rest": 2}, "states_at_the_fermi_level_per_eV_per_atom_of_its_element": {"Tl 6s": 0.72, "Tl 6p": 0.028, "Co 3d": 0.07, "F 2p": 0.11}}, "structure": {"cell": {"a": 9.793, "b": 5.528, "c": 4.756, "beta": 103.09}, "sites": [["Tl", "4i", 0.3488, 0, 0.32], ["Co", "2a", 0, 0, 0], ["F", "4i", 0.1039, 0, 0.7254], ["F", "8j", 0.1348, 0.2446, 0.1965]], "relaxed_in": "r²SCAN+U (U = 2.3 eV on Co)", "starting_structure": "a calculated one from the Open Quantum Materials Database"}, "ground_state": {"method": "r²SCAN+U", "program": "our DFT code", "energy_above_hull_meV_per_atom": 160, "magnetic_order": "antiferromagnetic"}, "notes_on_the_results": {"notes": ["Within 1.5 eV of the Fermi level the density of states, per eV and atom and averaged over about 0.1 eV, is highest (0.97) at +1.15 eV. It stays above half of that from +1.07 to +1.28 eV. Unaveraged, it is under 0.002, as in a gap or a very light band, from about +0.43 to +1.08 eV.", "The remaining notes are on the crystal's structure and ground state.", "The crystal's relaxation began in space group P-3m1 with 9 atoms in the primitive cell, and didn't keep that symmetry.", "The electrons with a U may settle in several states, and this is the lowest that a search found in this cell.", "The crystal comes out as a metal with its U, which suits insulators: a U favours moments, and an order of charges or orbitals that would open a gap can be missed."]}, "run_times": {"this_property": ["Our DFT code, r²SCAN+U single point with density of states (18 atoms, 224 k-points, 1,176-point k-mesh for the density of states, spin-polarised): 5.1 min on 16 vCPUs (Intel Xeon)."]}}